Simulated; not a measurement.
{"formula": "LaInO3", "space_group": "P6_3/mmc", "property": "quasiparticle band gap", "method": {"name": "G₀W₀ from r²SCAN, without phonons or spin–orbit coupling, but for the values that name the coupling", "program": "dft", "known_error": "In our tests on 25 oxides such as SnO₂, CaO and LaAlO₃, G₀W₀ from r²SCAN missed 12 measured band gaps by 0.4 eV on average, either way, and lay 0.3 above 13 edges of absorption."}, "notes": ["For the gap with spin–orbit coupling, each band edge is moved as the coupling moves it in r²SCAN.", "Excitons absorb light below this gap: by some tens of meV in a covalent semiconductor, by up to several tenths of an eV in an oxide, and by 1 to 4 eV where molecular ions or separate groups, such as NO₂⁻ or VO₄³⁻, hold them.", "The DFT code gives the quasiparticle levels, and our own scripts extrapolate them in plane waves and k-points and interpolate them onto a denser mesh of k-points.", "Coordinates of k are in the reciprocal axes of the conventional cell."], "structure": {"cell": {"a": 3.837, "c": 12.318}, "sites": [["La", "2a", 0, 0, 0], ["In", "2c", "1/3", "2/3", 0.25], ["O", "2b", 0, 0, 0.25], ["O", "4f", "1/3", "2/3", 0.0818]], "relaxed_in": "r²SCAN", "starting_structure": "a calculated one from the Alexandria database"}, "values": {"band_gap_eV": 3.95, "gap_type": "indirect", "valence_top_at": "near k = (0.25, 0.22, 0.34)", "conduction_bottom_at": "Γ", "least_direct_gap_eV": 4.23, "least_direct_gap_at": "Γ", "numerical_error_eV": 0.08, "quasiparticle_weight_at_valence_top": 0.76, "quasiparticle_weight_at_conduction_bottom": 0.83, "gap_between_the_same_states_in_r²SCAN_eV": 2.72, "gap_between_the_same_states_with_bare_exchange_eV": 10.9, "band_gap_with_spin_orbit_eV": 3.95, "least_direct_gap_with_spin_orbit_eV": 4.23}, "ground_state": {"method": "r²SCAN", "program": "dft", "energy_above_hull_meV_per_atom": 30, "band_gap_eV": 2.72, "magnetic_order": "none"}, "notes_on_the_results": {"notes": ["On 50 k-points, with the screening and the empty bands cut off at 100 eV, G₀W₀'s gap is an unconverged 3.54 eV. Extrapolating the mesh, from 32 and 50 points, changes that by 0.00 eV. Extrapolating the basis, by runs with harder PAW files and cutoffs of up to 260 eV on a coarser mesh, and by a remainder that is fitted to higher cutoffs in small cells, changes it by +0.40 eV. An edge lies between the mesh's points, where the correction is interpolated. The numerical error is about ±0.08 eV, mostly from the basis.", "Spin–orbit coupling changes r²SCAN's gap by under 0.02 eV.", "The remaining notes are on the crystal's structure and ground state.", "The crystal lies 30 meV per atom above another structure of this formula, a measured one (COD 2013696) in space group Pnma."]}, "run_times": {"this_property": ["G₀W₀@r²SCAN quasiparticle energies with their ground state, 6 runs (10 atoms): from 13 s (4 k-points, 399 bands, 100 eV screening cutoff) to 2.0 min (4 k-points, 1,545 bands, 260 eV screening cutoff) on 4 vCPUs (Intel Xeon), summing to 5.8 min.", "r²SCAN single point with band energies, 2 runs (10 atoms, 72 k-points): 8 s (bands at 3 k-points) and 9 s (bands at 12 k-points) on 4 vCPUs (Intel Xeon).", "r²SCAN+SOC single point with band energies (10 atoms, 72 k-points, with a search for the band edges over many further k-points): 8 s on 16 vCPUs (Intel Xeon).", "Together these used 27 vCPU-minutes."]}}